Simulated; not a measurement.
{"formula": "ScMg2Pt2", "space_group": "Pmmn", "property": "orbital make-up of the electronic states", "method": {"name": "r²SCAN, with Löwdin's projections of the states", "program": "our DFT code", "known_error": "In our tests on 61 crystals, our DFT code and VASP agreed within 0.05 eV on a centre and 1 point on a share nine times in ten, but another choice of orbitals often changes a share by 10 to 60% of itself, and typically moves a centre by 0.1 eV, or by 0.3 for an early metal's d and 0.7 for a metal's p."}, "notes": ["Our DFT code projects the states on free atoms' orbitals, made orthogonal by Löwdin's method, and our own script averages over energy, so counts and shares are approximate.", "A shell's centre is the mean energy of the middle 80% of its filled states, over all its element's atoms, and its marks are the means around their 10% and 90% points. Its count includes its share of the bonds, so a formally empty shell has one too.", "Energies are from the Fermi level, and states are counted down to −12 eV, or −17 for Sc 3d. A shell may have gaps between its marks, so its centre is a mean and needn't be a level. Weight in a distant band can pull a mark far out, and the centre too.", "Densities of states are of both spins, and are converged to about 5%, except beside narrow peaks and in dips. Those at the Fermi level are averaged over about 0.1 eV, so beside a steep edge they take in its tail.", "The d shell of Sc is wide enough to take in part of the neighbours' states, so its weight in the filled states and at the Fermi level can be too high.", "These states are calculated without spin–orbit coupling, which would split Pt 5d."], "caution": "Some of these results are doubtful; see the notes after them.", "structure": {"origin_choice": 2, "cell": {"a": 4.475, "b": 4.485, "c": 9.563}, "sites": [["Sc", "2a", 0.25, 0.25, 0.1712], ["Mg", "2a", 0.25, 0.25, 0.5079], ["Mg", "2a", 0.25, 0.25, 0.8281], ["Pt", "2b", 0.25, 0.75, 0.0068], ["Pt", "2b", 0.25, 0.75, 0.6651]], "relaxed_in": "r²SCAN", "starting_structure": "a calculated one from the Alexandria database"}, "values": {"filled_shells": {"Sc 3d": {"electrons_per_atom": 1.8, "centre_eV": -2.86, "lower_mark_eV": -5.0, "upper_mark_eV": -0.4}, "Pt 5d": {"electrons_per_atom": 9.3, "centre_eV": -3.58, "lower_mark_eV": -4.7, "upper_mark_eV": -2.5}}, "states_at_the_fermi_level_per_eV_per_atom": 0.44, "mean_states_per_eV_per_atom_in_ranges_from_the_fermi_level": {"−1.5 to 0 eV": 0.34, "−0.3 to 0 eV": 0.41, "0 to 0.3 eV": 0.54, "0 to 1.5 eV": 0.53}, "shares_at_the_fermi_level_percent": {"Sc 3d": 30, "Pt 5d": 15, "the rest": 56}, "states_at_the_fermi_level_per_eV_per_atom_of_its_element": {"Sc 3d": 0.65, "Pt 5d": 0.16}}, "ground_state": {"method": "r²SCAN", "program": "our DFT code", "energy_above_hull_meV_per_atom": 77, "magnetic_order": "none"}, "notes_on_the_results": {"notes": ["Within 1.5 eV of the Fermi level the density of states, per eV and atom and averaged over about 0.1 eV, is highest (0.74) at +0.55 eV. It stays above half of that from −0.47 to +1.18 eV. Within 1.5 eV of the Fermi level it is lowest (0.17) at −0.75 eV.", "The rest of the states lies in shells that aren't named, such as most elements' outer s, or in no orbital, as between the atoms. At the Fermi level it is so large that the named shells are a poor description. Most metals' empty p shells aren't projected on, so their neighbours' counts and shares take in part of that weight."]}, "run_times": {"this_property": ["Our DFT code, r²SCAN single point with density of states (10 atoms, 256 k-points, 1,575-point k-mesh for the density of states): 23 s on 16 vCPUs (AMD EPYC)."]}}